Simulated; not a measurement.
{"formula": "NaUO2(CO3)", "space_group": "Pmn2_1", "property": "relaxed structure and formation energy", "method": {"name": "r²SCAN+U (U = 1 eV on uranium)", "program": "dft", "known_error": "On oxides and halides of Ce and uranium in our tests, it missed measured formation enthalpies by 0.04 eV per atom on average."}, "notes": ["A learned potential took the relaxation's first steps, and DFT finished it. No distortion of lower symmetry was looked for, except any that an order of spins or orbitals brings, so the crystal may be unstable against one.", "The values with spin–orbit coupling rest on a further run, with no atom moved and the spins started along c. All the others leave it out.", "The hull is built from a list of measured and predicted phases of these elements, in the same method. Most of those were relaxed by a learned potential and then loosely by DFT, which in a few left the potential's cell as it was.", "The energies of the metals with a U, and of O₂, F₂ and Cl₂, each have a shift that is fitted to measured formation enthalpies.", "A label such as O1 counts that element's sites, in the structure's order.", "Our list of phases has no other structure of this formula, so none was compared.", "The moments on uranium are the spins alone, without the orbital moment, which opposes the spin and is usually as large or larger. The real moments on uranium, and their order, may be quite different, or they may vanish.", "Uranium has no stable isotope, so this crystal is radioactive.", "Its gap is called direct or indirect in the zone of the magnetic cell, which is twice as large as the crystal's primitive cell and folds its bands.", "The formation energy isn't corrected for spin–orbit coupling.", "In our tests on UO₂, CeO₂ and CeF₃, the gap in r²SCAN+U was about 1 to 3 eV too narrow (against the measured gaps in Chen and Kaltsoyannis, J. Phys. Chem. C 126, 11426, 2022; Lukens et al., Chemical Science, 2023; and Itoh et al., Journal of Luminescence, 2009).", "With spin–orbit coupling a gap in r²SCAN+U is usually too narrow, so it needn't be nearer the real one than the gap without.", "r²SCAN+U can choose the wrong magnetic order, or give one to a crystal that really has none."], "caution": "Some of these results are doubtful; see the notes after them.", "values": {"formation_energy_eV_per_atom": -2.524, "energy_above_hull_meV_per_atom": 34, "band_gap_eV": 1.91, "gap_is_direct": true, "least_direct_gap_eV": 1.91, "density_g_per_cm3": 5.09, "volume_Å3_per_atom": 14.4, "magnetic_order": "antiferromagnetic", "kind_of_order_is_decided_in_this_method": false, "net_moment_μB_per_formula_unit": 0.0, "band_gap_with_spin_orbit_eV": 1.64, "dimensions_of_bonding": 3, "is_polar": true, "nearest_neighbours_Å": {"C–O": 1.27, "U–O": 1.84, "Na–O": 2.37}, "neighbours": {"Na": "7 O (5 at 2.37 to 2.57 and 2 at 2.91 Å)", "U": "8 O (2 at 1.84 to 1.86 and 6 at 2.49 to 2.62 Å, the nearest two 180° apart) [distorted UO₈ hexagonal bipyramid]", "C": "3 O (2 at 1.27 and 1 at 1.30 Å)", "O1": "1 C at 1.30 Å, 1 Na at 2.47 Å and 2 U at 2.49 Å", "O2 and O3": "1 U at 1.84 to 1.86 Å and 2 Na at 2.37 to 2.57 Å", "O4": "1 C at 1.27 Å, 2 U at 2.52 and 2.62 Å and 1 Na at 2.91 Å"}, "shortest_distances_of_other_pairs_Å": {"Na–C": 3.22, "Na–U": 3.49}, "lowest_mixture_of_other_formulas": [{"formula": "Na4UO2(CO3)3", "space_group": "Cc", "share_of_atoms": 0.594, "formation_energy_eV_per_atom": -2.212, "structure_is_from": "the Materials Project"}, {"formula": "U2O5", "space_group": "C2/c", "share_of_atoms": 0.219, "formation_energy_eV_per_atom": -3.477, "structure_is_by_analogy": true}, {"formula": "CO2", "space_group": "Pa-3", "share_of_atoms": 0.094, "formation_energy_eV_per_atom": -1.463, "structure_is_from": "the Materials Project"}, {"formula": "UO2", "space_group": "Cmce", "share_of_atoms": 0.094, "formation_energy_eV_per_atom": -3.696, "structure_is_from": "our own calculations"}], "energy_above_that_mixture_meV_per_atom": 34}, "structure": {"cell": {"a": 4.896, "b": 4.404, "c": 10.684}, "sites": [["Na", "2a", 0, 0.2284, 0], ["U", "2a", 0, 0.7377, 0.256], ["C", "2a", 0, 0.6478, 0.753], ["O", "2a", 0, 0.3568, 0.7746], ["O", "2a", 0, 0.7282, 0.0823], ["O", "2a", 0, 0.7493, 0.4282], ["O", "4b", 0.2319, 0.7755, 0.7427]], "relaxed_in": "r²SCAN+U (U = 1 eV on uranium)", "before_relaxation": {"source": "a guess, made by putting other elements into another crystal's structure, and relaxing or resizing it with learned potentials", "space_group": "Pmn2_1", "cell": {"a": 4.89, "b": 4.366, "c": 11.021}, "sites": [["Na", "2a", 0, 0.2379, 0], ["U", "2a", 0, 0.747, 0.2548], ["C", "2a", 0, 0.6408, 0.7513], ["O", "2a", 0, 0.3499, 0.7782], ["O", "2a", 0, 0.7379, 0.085], ["O", "2a", 0, 0.7522, 0.4232], ["O", "4b", 0.2328, 0.7684, 0.7384]]}}, "notes_on_the_results": {"notes": ["The lowest orders that were compared lie within 1 meV per magnetic atom of each other, so in this method the crystal would order only below about 10 K, if at all, unless other pairs of spins couple more strongly.", "Through its 7 O, Na shares faces with 2 U, edges with 2 U, and corners with 4 Na and 3 C. Through its 8 O, U shares faces with 2 Na, edges with 2 Na, 2 U and 2 C, and corners with 2 U and 2 C. Through its 3 O, C shares edges with 2 U, and corners with 3 Na and 2 U.", "The formation energy is relative to bcc Na, uranium's fitted energy, graphite and O₂'s fitted energy.", "The relaxed crystal is itself among the listed phases, one built by analogy with a form of NaNpCO₅.", "The magnetic order is undecided, since the lowest states are too close to rank with confidence.", "The gap depends on the order: in r²SCAN+U and on the same k-points, another state, with a net moment of 1.0 μB per formula unit, has a gap that is 0.14 eV narrower.", "Occupations of the f shells' natural orbitals, out of 1 for each spin, with U = 1 eV on uranium: U, majority 1.00, 0.51, 0.19 × 2, 0.06, 0.02, 0.01 and minority 0.46, 0.18, 0.17, 0.06, 0.02, 0.01 × 2. These 5f orbitals are found without spin–orbit coupling, which would mix them, so the real states are combinations of them.", "The electrons with a U may settle in several states, and this is the lowest that a search found in this cell."]}, "run_times": {"relaxation_and_ground_state": ["The learned potential PET-OMat, first guess at the structure, which DFT may not use (16 atoms): 15 s on 4 vCPUs (AMD EPYC).", "r²SCAN+U single point, 14 runs: from 34 s (16 atoms, 24 k-points, light settings) to 2.0 min (32 atoms, 16 k-points, spin-polarised, light settings) on 4 vCPUs (Intel Xeon), summing to 14 min.", "r²SCAN+U single point, 4 runs (spin-polarised): from 14 s (16 atoms, 168 k-points) to 75 s (32 atoms, 96 k-points) on 16 vCPUs, summing to 2.6 min.", "r²SCAN+U search for the lowest filling of the orbitals, 2 runs (spin-polarised, light settings): 64 s (32 atoms, 8 k-points) and 3.7 min (16 atoms, 12 k-points) on 4 vCPUs (Intel Xeon).", "r²SCAN+U relaxation (16 atoms, 40 k-points, spin-polarised, 10 steps): 2.1 min on 16 vCPUs (Intel Xeon).", "r²SCAN+U single point with band energies, 3 runs (32 atoms, spin-polarised): from 34 s (96 k-points, bands at 5 k-points) to 2.6 min (96 k-points, bands at 86 k-points) on 16 vCPUs, summing to 3.9 min.", "r²SCAN+U+SOC single point with band energies, 2 runs (32 atoms, 16 k-points): 7.8 min (bands at 10 k-points) and 51 min (with a search for the band edges over many further k-points) on 16 vCPUs (Intel Xeon).", "Together these used 19 vCPU-hours."]}}